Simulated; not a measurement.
{"formula": "Cs3RbAg2Sb2", "space_group": "Pm", "property": "refractive index and optical absorption", "method": {"name": "r²SCAN+rVV10 by independent particles, moved to HSE06's gap, without excitons, local fields, phonons or spin–orbit coupling", "program": "dft", "known_error": "In our tests on 54 crystals with direct gaps over 1.2 eV, it missed the refractive index measured below the gap by 3% on average, while Abbe numbers were about a quarter too high, and absorption near the edge was often only half the measured."}, "notes": ["If p, d or f levels of Sb form a band edge, spin–orbit coupling mixes them, which can brighten a weak or forbidden transition, though not one that parity forbids, and can shrink the spread between polarisations.", "The onsets share the error of HSE06's gap. In our tests on 80 compounds of Cu or Ag, HSE06 missed the measured gap by 0.35 eV on average, and was usually too narrow.", "The remaining notes are on the crystal's structure and ground state.", "The gap in r²SCAN+rVV10 is typically 20 to 30% too narrow, by our tests."], "caution": "Some of these results are doubtful; see the notes after them.", "values": {"refractive_index_at_long_wavelengths": 2.59, "electronic_permittivity": 6.72, "refractive_index_at_589_nm": 3.27, "refractive_index_at_589_nm_by_polarisation": {"at 33° from a": 2.73, "along b": 3.44, "at 50° from c": 3.58}, "birefringence_at_long_wavelengths": 0.366, "birefringence_at_589_nm": 0.844, "abbe_number": null, "onset_of_direct_absorption_at_1_per_μm_eV": 1.92, "onset_above_band_gap_eV": 0.22, "onset_of_direct_absorption_at_10_per_μm_eV": 2.34, "direct_absorption_at_589_nm_per_μm": 1.6, "efficiency_of_an_ideal_solar_cell_0.5_μm_thick_by_direct_absorption_percent": 22.0}, "structure": {"cell": {"a": 6.819, "b": 6.637, "c": 7.369, "beta": 106.95}, "sites": [["Cs", "1a", 0, 0, 0], ["Cs", "1a", 0.3551, 0, 0.6737], ["Cs", "1b", 0.0725, 0.5, 0.347], ["Rb", "1b", 0.725, 0.5, 0.6713], ["Ag", "2c", 0.5347, 0.2467, 0.1782], ["Sb", "1a", 0.7811, 0, 0.4342], ["Sb", "1b", 0.3042, 0.5, 0.9175]], "relaxed_in": "r²SCAN+rVV10", "starting_structure": "a calculated one from the Open Quantum Materials Database"}, "ground_state": {"method": "r²SCAN+rVV10", "program": "dft", "energy_above_hull_meV_per_atom": 4, "magnetic_order": "none"}, "notes_on_the_results": {"notes": ["Every transition is moved up by 0.32 eV, which makes the least direct gap 1.69 eV, as in HSE06. That is also its band gap.", "The transition across r²SCAN+rVV10's least direct gap, at Γ, is weak: its Kane energy 2|p|²/m is 0.32 eV, as a mean over polarisations. The first transition at that point whose mean Kane energy is 1 eV or more lies 0.69 eV higher.", "Some polarisation reaches 1 per μm at 1.74 eV, and at 2.27 eV all of them do, a spread of 0.53 eV. The first polarisation lies at 31° from a and the last along b, 90° apart.", "Up to 9 eV, the mean ε₂, smoothed by 0.1 eV, has peaks of 12 at 3.2 eV and 7.5 at 4.5 eV.", "Light of 589 nm lies above the direct gap, so the index there is the real part of a complex one, which we haven't tested and which can change fast with the wavelength. The mean index rises by 0.5637 from 656 to 486 nm, for an Abbe number of 4.0, which doesn't count, since the crystal absorbs at or near those wavelengths.", "Sunlight (AM1.5G) offers 22.6 mA/cm² above the band gap of 1.69 eV, of which a film 500 nm thick on a mirror, with no reflection at its front, absorbs 17.2. With only the radiative loss of a perfect absorber with that gap, a film's efficiency would be 22.0%."]}, "run_times": {"this_property": ["HSE06 single point with band energies (8 atoms, 48 k-points, bands at 5 k-points): 19 s on 16 vCPUs (AMD EPYC).", "r²SCAN+rVV10 single point with independent-particle optics (8 atoms, 60 k-points, 30-point k-mesh for the optics, 106 bands, k·p interpolation between the k-points): 90 s on 4 vCPUs (Intel Xeon).", "r²SCAN+rVV10 single point with independent-particle optics (8 atoms, 60 k-points, 1 k-point for the optics, 15 empty bands): 80 s on 4 vCPUs (Intel Xeon).", "Together these used 16 vCPU-minutes."]}}